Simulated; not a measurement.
{"formula": "Ti5VCo6", "space_group": "Immm", "property": "orbital make-up of the electronic states", "method": {"name": "r²SCAN, with Löwdin's projections of the states", "program": "our DFT code", "known_error": "In our tests on 61 crystals, our DFT code and VASP agreed within 0.05 eV on a centre and 1 point on a share nine times in ten, but another choice of orbitals often changes a share by 10 to 60% of itself, and typically moves a centre by 0.1 eV, or by 0.3 for an early metal's d and 0.7 for a metal's p."}, "notes": ["Our DFT code projects the states on free atoms' orbitals, made orthogonal by Löwdin's method, and our own script averages over energy, so counts and shares are approximate.", "A shell's centre is the mean energy of the middle 80% of its filled states, over all its element's atoms, and its marks are the means around their 10% and 90% points. Its count includes its share of the bonds, so a formally empty shell has one too.", "Energies are from the Fermi level, and states are counted down to −12 eV, or −17 for Ti 3d and V 3d. A shell may have gaps between its marks, so its centre is a mean and needn't be a level. Weight in a distant band can pull a mark far out, and the centre too.", "Densities of states are of both spins, and are converged to about 5%, except beside narrow peaks and in dips. Those at the Fermi level are averaged over about 0.1 eV, so beside a steep edge they take in its tail.", "The rest of the states lies in shells that aren't named, such as most elements' outer s, or in no orbital, as between the atoms. Most metals' empty p shells aren't projected on, so their neighbours' counts and shares take in part of that weight.", "The remaining notes are on the crystal's structure and ground state.", "r²SCAN can give a metal moments that are too large, or that the real one lacks, and can choose the wrong order."], "values": {"filled_shells": {"Ti 3d": {"electrons_per_atom": 2.9, "centre_eV": -2.33, "lower_mark_eV": -4.1, "upper_mark_eV": -0.6}, "V 3d": {"electrons_per_atom": 3.9, "centre_eV": -1.6, "lower_mark_eV": -3.9, "upper_mark_eV": -0.3}, "Co 3d": {"electrons_per_atom": 7.8, "centre_eV": -2.51, "lower_mark_eV": -3.9, "upper_mark_eV": -1.3}}, "states_at_the_fermi_level_per_eV_per_atom": 0.5, "mean_states_per_eV_per_atom_in_ranges_from_the_fermi_level": {"−1.5 to 0 eV": 0.91, "−0.3 to 0 eV": 0.55, "0 to 0.3 eV": 0.49, "0 to 1.5 eV": 1.17}, "shares_at_the_fermi_level_percent": {"Ti 3d": 48, "Co 3d": 18, "V 3d": 13, "the rest": 21}, "states_at_the_fermi_level_per_eV_per_atom_of_its_element": {"Ti 3d": 0.58, "V 3d": 0.81, "Co 3d": 0.18}}, "structure": {"cell": {"a": 4.2, "b": 5.96, "c": 12.58}, "sites": [["Ti", "2a", 0, 0, 0], ["Ti", "4i", 0, 0, 0.3399], ["Ti", "4j", 0.5, 0, 0.1683], ["V", "2d", 0.5, 0, 0.5], ["Co", "4h", 0, 0.2572, 0.5], ["Co", "8l", 0, 0.2471, 0.168]], "relaxed_in": "r²SCAN", "starting_structure": "a calculated one from the Alexandria database"}, "ground_state": {"method": "r²SCAN", "program": "our DFT code", "energy_above_hull_meV_per_atom": 0, "magnetic_order": "ferromagnetic"}, "notes_on_the_results": {"notes": ["Within 1.5 eV of the Fermi level the density of states, per eV and atom and averaged over about 0.1 eV, is highest (2.66) at +1.35 eV. Within 1.5 eV of the Fermi level it is lowest (0.48) at +0.10 eV."]}, "run_times": {"this_property": ["Our DFT code, r²SCAN single point with density of states (12 atoms, 9×9×9 k-mesh, 17×17×17 k-mesh for the density of states, spin-polarised): 2.5 min on 16 vCPUs (AMD EPYC)."]}}